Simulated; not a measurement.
{"molecule": "RuO2", "what": "How ruthenium dioxide ionises, takes up an electron and breaks into ions, in the gas", "formula": "O2Ru", "about": "Each species is calculated as one molecule in vacuum, in its lowest form found. Molecules are chosen to fill series, and some have never been made.", "series": ["The ions of MO2, in the gas", "The ions of RuOₙ, in the gas", "The ions of RuO2Hₙ, in the gas", "The ions of RuO2Fₙ, in the gas", "The ions of RuO2Clₙ, in the gas", "The ions of RuO2Brₙ, in the gas", "The ions of RuO2Iₙ, in the gas", "The ions of RuO2(OH)ₙ, in the gas", "Ions by the loss of O from MO2, in the gas", "Ions by the loss of O from RuOₙ, in the gas", "Ions by the loss of O from RuO2Hₙ, in the gas", "Ions by the loss of O from RuO2Fₙ, in the gas", "Ions by the loss of O from RuO2Clₙ, in the gas", "Ions by the loss of O from RuO2Brₙ, in the gas", "Ions by the loss of O from RuO2Iₙ, in the gas", "Ions by the loss of O from RuO2(OH)ₙ, in the gas"], "method": {"program": "PySCF 2.15.1, with density fitting. Our own code converges most of its orbitals, by direct minimisation, moves the atoms, and does some of its sums in a faster order.", "structures": "Relaxed in ωB97X-D3(BJ) and def2-TZVP (def2-SVP on C and H past 12 atoms), with core potentials beyond Kr, and with diffuse s and p functions for an anion. Differences of its forces gave the harmonic vibrations. Hirshfeld's charges and spins rest on spherical, spin-restricted Hartree–Fock atoms in their ground configurations, with fractional fillings.", "search": "A neutral's shapes, conformers and spins were searched with the learned potential OrbMol-v2, and then with DFT. Each ion was relaxed in its likely spins, first in def2-SVP, from the neutral's structure, from forms that the potential proposed and, with up to 8 atoms, from stretched and bent ones. It's the lowest form that any start reached, even if its bonds changed. Other isomers weren't searched for, and may lie lower.", "energies": "Differences of single points on those structures, with all electrons and scalar relativity (X2C), in x2c-TZVPPall with diffuse s, p and d functions (on H, x2c-TZVPall with a diffuse s). Each electronic state is the lowest found in ωB97X-D3(BJ), and the other methods start from it. Open shells are unrestricted, and so is a singlet where that was found to lower it. The main method is ωB97M-V, whose VV10 term is added after convergence, and B2GP-PLYP is a double hybrid. Each species has the spin that is lowest in ωB97M-V, unless all three other functionals put another lower. PBE0, and r²SCAN more so, tend to spread a hole or an extra electron too widely, which makes such ions too stable. An anion counts only if it holds its electron, in ωB97M-V and at its own structure, since the energy of one that doesn't depends on the basis.", "CCSD(T)": "On BHandHLYP's determinant of the same state, in x2c-QZVPPall with diffuse s to f functions (on H, x2c-TZVPPall with diffuse s and p). The empty orbitals are cut to the natural ones with fillings over about 10⁻⁴, and MP2 adds the rest. The valence is correlated, with the outer core of groups 1 to 12 and the filled d shell of groups 13 and 14. It isn't extrapolated to a complete basis.", "shared_terms": "Every method's value includes the same spin–orbit shift, from two-component X2C with Boettger's screening, in a split-valence basis, with 30% exact and 70% non-collinear Slater exchange, whose spin part is scaled where a transition metal's spin would otherwise change. In tests that scaling itself lowered a state by up to 0.14 eV (2% of an ionisation energy), and which states had it isn't recorded. The shift can also miss much of a degenerate level's lowering, which matters most in small radicals of heavy metals. Adiabatic values and thresholds are for 0 K, with the same unscaled zero-point energies. Vertical ones have none. An affinity is positive where the anion lies below the neutral.", "neutrals_whose_search_was_refined_in_PBE0-D3(BJ)_in_dft": ["RuO2", "RuO"]}, "checks_against_measurements": ["On 24 measured vertical ionisation energies of transition metals' compounds (d⁰ and d¹⁰ halides and oxides, metallocenes and two carbonyls), ωB97M-V is off by a mean of 0.22 eV (2.3%), which passes the limit of 5% that was set beforehand, as do its trends. Its mean signed error is -0.7%, and its largest is 0.64 eV. Its differences between related molecules are 32% off, and 27 of the 30 that are clearly not zero have the right sign. The other methods' mean errors are PBE0-D3(BJ) 3.5% on 24, r²SCAN-D4 4.2% on 24, B2GP-PLYP-D3(BJ) 4.2% on 24, CCSD(T) 1.6% on 16.", "On 23 measured adiabatic ionisation energies of transition metals' compounds (small oxides, carbonyls, Cp compounds and three monofluorides), ωB97M-V is off by a mean of 0.22 eV (2.9%), which passes the limit of 5% that was set beforehand, as do its trends. It had no case like this one, so this counts as unchecked.", "On 36 measured adiabatic electron affinities of transition metals' compounds (mostly oxides and carbonyls, with only two halides), ωB97M-V is off by a mean of 0.20 eV (9.8%), which passes the limit of 12% that was set beforehand, as do its trends. It had no case like this one, so this counts as unchecked.", "On 14 measured vertical detachment energies (two thirds of them of metal halides' closed-shell anions), ωB97M-V is off by a mean of 0.13 eV (2.7%), but that is too few to judge. It gave no value for 1 more. Its mean signed error is -2.0%, and its largest is 0.22 eV. Its differences between related molecules are 17% off, and 5 of the 5 that are clearly not zero have the right sign. The other methods' mean errors are PBE0-D3(BJ) 11.1% on 14, r²SCAN-D4 15.0% on 14, B2GP-PLYP-D3(BJ) 5.4% on 14, CCSD(T) 1.2% on 14.", "On 16 measured thresholds of dissociative ionisation (of halomethanes, three hydrides and three carbonyls), ωB97M-V is off by a mean of 0.25 eV (2.1%), which passes the limit of 3% that was set beforehand, as do its trends. It had no case like this one, so this counts as unchecked.", "Vertical affinities and the other thresholds have no check of their own."], "check_of_the_search": "120 of these molecules, of up to 25 atoms, were drawn at random and calculated again from other starts, with twice the search. Of 63 main-group ones, 59 kept their ionisation energies and adiabatic affinity within 0.05 eV (about 0.5% of an ionisation energy), and in 1 a value changed by over 0.2 eV or only one search found the ion. Of 57 with a transition metal, 54 kept their ionisation energies and adiabatic affinity within 0.05 eV (about 0.5% of an ionisation energy), and in none a value changed by over 0.2 eV or only one search found the ion.", "check_in_a_second_code": "Psi4 1.11 repeated ωB97M-V's single points for 56 small molecules drawn at random, from its own first guess and with no search for the electronic state. Of 99 adiabatic ionisation energies and affinities, 88 agree within 0.02 eV (about 0.2% of an ionisation energy, or 1% of an affinity), and 9 differ by over 0.1 eV. In 8 of those Psi4's total energies are the higher, as they would be if it stopped in a higher state. The median difference is 0.3 meV. ", "doubts": ["Some of these results are doubtful; see the notes after them."], "ionisation": {"vertical_ionisation_energy": {"eV": {"ωB97M-V": 10.41, "PBE0-D3(BJ)": 10.18, "r²SCAN-D4": 9.78, "B2GP-PLYP-D3(BJ)": 9.78, "CCSD(T)": 9.96}, "agreement": "They agree on its sign, and span 0.63 eV (6% of ωB97M-V's).", "of_which_eV": {"spin–orbit": -0.06}}, "adiabatic_ionisation_energy": {"eV": {"ωB97M-V": 10.07, "PBE0-D3(BJ)": 9.89, "r²SCAN-D4": 9.55, "B2GP-PLYP-D3(BJ)": 10.09, "CCSD(T)": 9.83}, "agreement": "They agree on its sign, and span 0.54 eV (5% of ωB97M-V's).", "of_which_eV": {"zero-point": 0.01, "spin–orbit": -0.07}}, "the_ion's_relaxation_from_the_neutral's_structure_in_ωB97M-V_eV": -0.33, "the_orbital_that_is_emptied_in_ωB97M-V": {"percent_on": {"Ru 4d": 83, "O 2p": 16}, "rms_radius_Å": 1.1, "without_that_electron_it_is_a": "doublet"}}, "attachment": {"vertical_electron_affinity": {"eV": {"ωB97M-V": 2.15, "PBE0-D3(BJ)": 2.18, "r²SCAN-D4": 2.23, "B2GP-PLYP-D3(BJ)": 1.95, "CCSD(T)": 2.09}, "agreement": "They agree on its sign, and span 0.28 eV (13% of ωB97M-V's).", "of_which_eV": {"spin–orbit": 0.0}}, "adiabatic_electron_affinity": {"eV": {"ωB97M-V": 2.26, "PBE0-D3(BJ)": 2.28, "r²SCAN-D4": 2.37, "B2GP-PLYP-D3(BJ)": 2.12, "CCSD(T)": 2.27}, "agreement": "They agree on its sign, and span 0.25 eV (11% of ωB97M-V's).", "of_which_eV": {"zero-point": 0.01, "spin–orbit": 0.01}}, "anion's_vertical_detachment_energy": {"eV": {"ωB97M-V": 2.33, "PBE0-D3(BJ)": 2.33, "r²SCAN-D4": 2.36, "B2GP-PLYP-D3(BJ)": 2.03, "CCSD(T)": 2.2}, "agreement": "They agree on its sign, and span 0.33 eV (14% of ωB97M-V's).", "of_which_eV": {"spin–orbit": 0.0}}, "the_ion's_relaxation_from_the_neutral's_structure_in_ωB97M-V_eV": -0.1, "the_extra_electron's_orbital_in_the_relaxed_anion_in_ωB97M-V": {"percent_on": {"Ru 5s": 49, "Ru 4d": 29, "O 2p": 16, "beyond the free atoms' filled and partly filled shells": 5}, "rms_radius_Å": 1.7, "without_that_electron_it_is_a": "singlet"}}, "breaking": {"a_threshold_is": "The least energy that an electron has to bring, for two parts at rest in their lowest forms. An ion can appear later than that, since no barrier or rate of breaking is calculated, and attachment happens only at the molecule's resonances, which aren't calculated either. A negative threshold means that the step gives out energy. To break a bond into neutrals or an ion pair, an electron usually has to excite the molecule first, which can take several eV more than the energy given. Only the breaks that are listed were calculated, and another, such as one within a ligand or the loss of H2 or HX, may need less.", "breaks": [{"parts": [{"species": "RuO", "name": "ruthenium monoxide", "spins": {"RuO": "quintet", "RuO⁺": "doublet", "RuO⁻": "quartet"}, "in_ωB97M-V_eV": {"adiabatic ionisation energy": 8.33, "adiabatic electron affinity": 1.32}}, {"species": "O", "name": "oxygen atom", "spins": {"O": "triplet", "O⁺": "quartet", "O⁻": "doublet"}, "in_ωB97M-V_eV": {"adiabatic ionisation energy": 13.79, "adiabatic electron affinity": 1.47}}], "thresholds": [{"bond dissociation energy at 0 K": "RuO2 → RuO + O", "eV": {"ωB97M-V": 5.22, "PBE0-D3(BJ)": 4.96, "r²SCAN-D4": 5.16, "B2GP-PLYP-D3(BJ)": 5.58, "CCSD(T)": 5.53}, "agreement": "They agree on its sign, and span 0.62 eV (12% of ωB97M-V's).", "of_which_eV": {"zero-point": -0.08, "spin–orbit": -0.04}}, {"dissociative ionisation": "e⁻ + RuO2 → RuO⁺ + O + 2 e⁻", "eV": {"ωB97M-V": 13.56, "PBE0-D3(BJ)": 13.77, "r²SCAN-D4": 14.3, "B2GP-PLYP-D3(BJ)": 14.01, "CCSD(T)": 14.05}, "agreement": "They agree on its sign, and span 0.74 eV (5% of ωB97M-V's).", "of_which_eV": {"zero-point": -0.07, "spin–orbit": -0.11}, "dissociation_energy_of_RuO2⁺_into_these_in_ωB97M-V_eV": 3.49}, {"dissociative ionisation": "e⁻ + RuO2 → RuO + O⁺ + 2 e⁻", "eV": {"ωB97M-V": 19.01, "PBE0-D3(BJ)": 18.79, "r²SCAN-D4": 18.85, "B2GP-PLYP-D3(BJ)": 19.22, "CCSD(T)": 19.03}, "agreement": "They agree on its sign, and span 0.43 eV (2% of ωB97M-V's).", "of_which_eV": {"zero-point": -0.08, "spin–orbit": -0.04}, "dissociation_energy_of_RuO2⁺_into_these_in_ωB97M-V_eV": 8.94}, {"dissociative attachment": "e⁻ + RuO2 → RuO⁻ + O", "eV": {"ωB97M-V": 3.91, "PBE0-D3(BJ)": 3.78, "r²SCAN-D4": 3.9, "B2GP-PLYP-D3(BJ)": 4.4, "CCSD(T)": 4.08}, "agreement": "They agree on its sign, and span 0.62 eV (16% of ωB97M-V's).", "of_which_eV": {"zero-point": -0.09, "spin–orbit": -0.05}, "dissociation_energy_of_RuO2⁻_into_these_in_ωB97M-V_eV": 6.17}, {"dissociative attachment": "e⁻ + RuO2 → RuO + O⁻", "eV": {"ωB97M-V": 3.76, "PBE0-D3(BJ)": 3.59, "r²SCAN-D4": 3.67, "B2GP-PLYP-D3(BJ)": 4.2, "CCSD(T)": 4.13}, "agreement": "They agree on its sign, and span 0.61 eV (16% of ωB97M-V's).", "of_which_eV": {"zero-point": -0.08, "spin–orbit": -0.04}, "dissociation_energy_of_RuO2⁻_into_these_in_ωB97M-V_eV": 6.02}, {"ion pair": "e⁻ + RuO2 → RuO⁺ + O⁻ + e⁻", "eV": {"ωB97M-V": 12.09, "PBE0-D3(BJ)": 12.4, "r²SCAN-D4": 12.81, "B2GP-PLYP-D3(BJ)": 12.64, "CCSD(T)": 12.66}, "agreement": "They agree on its sign, and span 0.72 eV (6% of ωB97M-V's).", "of_which_eV": {"zero-point": -0.07, "spin–orbit": -0.11}}]}], "notes": ["In ωB97M-V the lowest dissociative ionisation here is e⁻ + RuO2 → RuO⁺ + O + 2 e⁻, at 13.56 eV. It's the lowest in the other methods too.", "In ωB97M-V the lowest dissociative attachment here is e⁻ + RuO2 → RuO + O⁻, at 3.76 eV. Another is lower in CCSD(T)."]}, "structures": [{"species": "RuO2", "spin": "singlet", "spins_relaxed": ["singlet", "triplet"], "electronic_energies_of_other_low_spins_over_this_one_eV": {"triplet": {"ωB97M-V": 0.65, "PBE0-D3(BJ)": 0.39, "r²SCAN-D4": 0.05, "B2GP-PLYP-D3(BJ)": 0.44}}, "in_ωB97X-D3(BJ)": {"parts": [{"part": "Ru", "count": 1, "Hirshfeld_charge_e": 0.73}, {"part": "O", "count": 2, "distances_Å": {"Ru–O": 1.655}, "Hirshfeld_charge_e": -0.36}], "angles_degrees": {"O–Ru–O": [154]}, "zero_point_energy_eV": 0.143, "harmonic_wavenumbers_cm⁻¹": "219 1005 1078", "atoms_Å": "Ru 0.000 0.000 0.000; O -0.846 -1.419 -0.095; O 1.166 0.994 0.625"}}, {"species": "RuO2⁺", "spin": "doublet", "⟨S²⟩_in_ωB97M-V": 0.76, "spins_relaxed": ["doublet", "quartet"], "electronic_energies_of_other_low_spins_over_this_one_eV": {"quartet": {"ωB97M-V": 0.53, "PBE0-D3(BJ)": 0.36, "r²SCAN-D4": 0.34, "B2GP-PLYP-D3(BJ)": 1.03}}, "starts_relaxed": {"by the learned potential": 22, "by DFT": 13}, "in_ωB97X-D3(BJ)": {"parts": [{"part": "Ru", "count": 1, "Hirshfeld_charge_e": 1.23, "Hirshfeld_spin": 0.69}, {"part": "O", "count": 2, "distances_Å": {"Ru–O": 1.624}, "Hirshfeld_charge_e": -0.12, "Hirshfeld_spin": 0.15}], "angles_degrees": {"O–Ru–O": [133]}, "zero_point_energy_eV": 0.15, "harmonic_wavenumbers_cm⁻¹": "303 990 1120", "atoms_Å": "Ru 0.000 0.000 0.000; O -0.533 -1.532 -0.066; O 1.363 0.670 0.574"}}, {"species": "RuO2⁻", "spin": "doublet", "⟨S²⟩_in_ωB97M-V": 0.75, "spins_relaxed": ["doublet", "quartet"], "starts_relaxed": {"by the learned potential": 26, "by DFT": 13}, "in_ωB97X-D3(BJ)": {"parts": [{"part": "Ru", "count": 1, "Hirshfeld_charge_e": 0.06, "Hirshfeld_spin": 0.92}, {"part": "O", "count": 2, "distances_Å": {"Ru–O": 1.694}, "Hirshfeld_charge_e": -0.53, "Hirshfeld_spin": 0.04}], "angles_degrees": {"O–Ru–O": [155]}, "zero_point_energy_eV": 0.128, "harmonic_wavenumbers_cm⁻¹": "179 921 972", "atoms_Å": "Ru 0.000 0.000 0.000; O -0.928 -1.415 -0.083; O 1.236 0.985 0.611"}}], "notes_on_the_results": {"doubts": ["ωB97M-V is 0.57 eV from CCSD(T) for e⁻ + RuO2 → RuO⁺ + O⁻ + e⁻ (and over 0.35 eV for the vertical ionisation energy and 2 more thresholds), so the main value is unsure.", "CCSD(T) is unsure, since its triples move it by 1.13 eV for e⁻ + RuO2 → RuO + O⁺ + 2 e⁻ (and over 0.6 eV for 5 more thresholds).", "The methods disagree on the spin of RuO⁺: the quartet is lower in PBE0-D3(BJ) and r²SCAN-D4, by up to 0.39 eV. The relaxed RuO⁺ is taken as the doublet in every method.", "In the reference determinant of CCSD(T), RuO⁺ is a mixture of spins (⟨S²⟩ is 1.04, against 0.75 for a pure doublet), which makes CCSD(T) less sure.", "In the reference determinant of B2GP-PLYP-D3(BJ), RuO⁻ is a mixture of spins (⟨S²⟩ is 4.10, against 3.75 for a pure quartet), which makes B2GP-PLYP-D3(BJ) less sure.", "In B2GP-PLYP-D3(BJ) the adiabatic ionisation energy is above the vertical one, by up to 0.32 eV in electronic energy, which a method's own lowest structures and states couldn't give. These are single points on ωB97X-D3(BJ)'s, so at least one of the two values is poor there."]}, "run_times": ["ωB97X-D3(BJ) relaxations of a neutral species, with its vibrations, and its single points in four functionals and with spin–orbit coupling, and its ions at that structure, its Hartree–Fock orbitals and its dipole in small fields, in PySCF, 3 runs (1 to 3 atoms): 36 to 394 s each on 4 vCPUs (AMD EPYC).", "CCSD(T) in a quadruple-zeta basis, in PySCF, 9 runs (2 to 3 atoms): 50 to 294 s each on 8 vCPUs (AMD EPYC, Intel Xeon).", "search over the ions' shapes, conformers and spins, with the learned potential OrbMol-v2 (3 atoms): 16 s on 4 vCPUs (AMD EPYC).", "ωB97X-D3(BJ) relaxations of a cation, with its vibrations, and its single points in four functionals and with spin–orbit coupling, in PySCF, 3 runs (1 to 3 atoms): 7 to 450 s each on 4 vCPUs (AMD EPYC).", "ωB97X-D3(BJ) relaxations of an anion, with its vibrations, and its single points in four functionals and with spin–orbit coupling, in PySCF, 3 runs (1 to 3 atoms): 10 to 339 s each on 4 vCPUs (AMD EPYC).", "CCSD(T) in a quadruple-zeta basis, in PySCF, 3 runs (1 atoms): 5 to 10 s each on 4 vCPUs (AMD EPYC)."]}